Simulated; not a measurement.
{"material": "amorphous SiO₂/largely crystalline HfO₂ with an oxide layer of 75% Te and 25% La", "family": "dipole layers between amorphous silica and largely crystalline hafnia", "design": {"dopant": "Te", "codopant": "La", "share": 25}, "added_cations_1e14_per_cm2": {"La": 1.81, "Te": 5.44}, "method": "Learned potentials made this structure. NEP89 quenched the two films, and PET-MAD relaxed them, and then, with every mass set to 25 u, melted the middle of the stack at 5000 K, held it at 3200 K for 4.5 ps, cooled it to 1400 K in 9 ps and then to 100 K, and relaxed it. r²SCAN at 500 eV (PAW, Γ point, dipole correction) then relaxed it for up to 12 steps, towards 0.12 eV/Å. Atoms tagged 0 stayed where the potentials put them, and those tagged 2 moved as one body. The undoped stacks' and crystalline oxides' values were calculated beforehand in the DFT code, with the same PAW files. A threshold shift is the vacuum step of a blank, which is the same stack with a layer of HfO₂, less this stack's.", "check_against_measurements": "This method missed its check: for six elements, differences between mean shifts were 0.32 V off, where 0.25 was allowed and predicting no change gives 0.44. That supports a large change's direction, and not its size. The other quantities are unchecked. No measured shift was compared for Te.", "limits": "There is no silicon channel, gate metal or fixed charge, and the layer was put at the interface by hand. The potentials have no explicit long-range electrostatics. PET-MAD's energies favour large dipoles more than r²SCAN's do, so it probably exaggerates differences between layers. The slab's free faces can set its gap. The melt's height is fixed by an assumed volume for each oxide, which the added thickness mostly repeats.", "note": "This is one small glass. Its step scatters from glass to glass by 0.6 to 1.2 V, depending on the layer, so only the mean of many is a prediction. A state's shares are as the DFT code divides it among the atoms, and another division would give other shares.", "zero_of_the_shifts": "The blank only adds HfO₂ to HfO₂, which should shift nothing, yet its vacuum step lies 0.26 ± 0.05 V from that of the stack with no layer, for an unknown cause. So the zero of these shifts is unsure by about that much, and those from the blank were mostly more negative than the measured ones.", "threshold_shift_of_all_cells_V": {"mean": -0.716, "standard_error": 0.081, "cells": 128, "mean_from_the_stack_with_no_layer": -0.451}, "r2SCAN": {"vacuum_step_hafnia_less_silica_eV": 0.403, "slab_gap_eV": 2.358, "highest_filled_state_shares": {"O": 0.96, "Si": 0.0, "Hf": 0.04, "Te": 0.0, "La": 0.0}, "lowest_empty_state_shares": {"O": 0.49, "Si": 0.09, "Hf": 0.0, "Te": 0.43, "La": 0.0}, "threshold_shift_V": -1.151, "largest_force_left_eV_per_angstrom": 0.106, "dopants": {"La": {"effective_coordination_number": 5.22, "oxygen_bond_angstrom": 2.392, "share_of_its_oxygens_on_Si": 0.0, "share_of_its_oxygens_on_Hf": 0.73}, "Te": {"effective_coordination_number": 3.09, "oxygen_bond_angstrom": 1.896, "share_of_its_oxygens_on_Si": 0.32, "share_of_its_oxygens_on_Hf": 0.53}}, "Si_O_Si_bridges": 42, "oxygens_on_one_Si": 12, "O_O_bonds": 0}, "structure_from_the_learned_potentials": {"cell_angstrom": [10.5, 10.5, 30.0], "elements": "O Si Si O Si Si O O O O O O O O Si Si O Si O O Si O Si O O O O O O O O O Si Si Si Si O Si O O O O O O O O O Si Si Si O O Si O Si Si Si O O Si O Si O O O O O O O O Si O O O O Hf O Hf Hf O O Hf O O Hf O O O O O O O O O Hf O O O O Hf Hf O Hf Hf Hf O O Hf O Hf O O Hf Hf Hf O Hf O Hf Hf O Hf O O O O O O O O O O O O Hf O O Hf O O Hf Hf O O O Te O O Te O O Te O O O O O O O Te O Te O La O Te La", "tags": "00111101010010011110101010000111100000111001111110000100010111100000100121211221211121122222111212121221122221222221121211111112212111122221121211111111111111111111111", "positions_angstrom": [[3.792, 8.636, 7.706], [7.759, 6.128, 5.973], [9.875, 1.227, 9.542], [7.279, 9.857, 16.082], [0.107, 8.646, 8.982], [2.763, 10.319, 11.689], [2.529, 9.743, 5.777], [4.032, 5.249, 9.919], [0.84, 8.974, 7.58], [9.542, 7.428, 8.92], [9.82, 1.981, 8.109], [0.315, 0.647, 6.089], [0.861, 8.285, 10.378], [5.934, 2.507, 5.683], [5.158, 8.145, 8.448], [8.775, 10.142, 15.568], [8.521, 1.188, 10.45], [3.174, 1.183, 9.087], [8.682, 6.035, 19.597], [5.305, 6.587, 8.065], [0.262, 8.726, 11.846], [7.894, 6.068, 7.584], [4.934, 5.53, 11.248], [7.062, 10.428, 5.637], [6.57, 3.088, 9.791], [6.581, 5.103, 5.525], [7.075, 1.338, 7.835], [5.059, 8.904, 5.4], [7.426, 7.683, 5.564], [5.116, 8.495, 9.989], [4.051, 9.534, 12.274], [6.128, 0.546, 10.328], [7.472, 4.253, 10.556], [0.003, 4.905, 6.112], [1.467, 10.311, 6.862], [2.9, 5.617, 5.906], [6.392, 8.9, 7.705], [5.436, 4.038, 5.99], [4.653, 4.381, 12.354], [4.711, 6.976, 11.966], [0.501, 1.814, 10.543], [0.161, 3.307, 5.959], [8.515, 2.015, 5.786], [6.467, 5.53, 10.733], [1.435, 9.718, 12.358], [9.28, 9.388, 11.805], [2.854, 2.556, 9.936], [9.788, 7.375, 14.281], [6.12, 1.648, 9.114], [7.073, 1.446, 6.217], [10.377, 5.223, 7.711], [4.625, 1.343, 8.414], [3.629, 8.592, 6.07], [8.749, 4.843, 9.731], [6.535, 8.962, 6.066], [9.963, 1.967, 6.489], [4.356, 5.309, 8.33], [2.623, 1.363, 12.188], [9.2, 5.596, 5.391], [1.835, 2.443, 11.22], [2.956, 10.41, 10.092], [5.126, 8.505, 11.605], [9.968, 10.125, 9.229], [1.372, 5.433, 5.438], [4.016, 4.548, 5.319], [2.956, 5.472, 7.532], [5.168, 4.098, 7.606], [2.117, 0.875, 7.936], [8.591, 6.418, 13.834], [3.246, 7.139, 5.499], [9.157, 5.873, 8.564], [9.294, 8.819, 14.8], [4.347, 7.379, 24.681], [5.599, 6.978, 16.933], [0.85, 10.193, 24.636], [6.228, 10.06, 20.531], [3.017, 1.405, 20.033], [0.849, 3.573, 23.146], [4.35, 8.825, 23.159], [6.498, 2.926, 14.087], [6.101, 4.988, 22.664], [4.243, 7.959, 18.214], [1.697, 9.144, 15.955], [2.596, 9.12, 18.777], [4.348, 3.572, 23.148], [3.869, 2.452, 14.276], [8.524, 0.814, 20.324], [6.101, 10.238, 22.674], [0.848, 4.939, 24.621], [7.847, 10.192, 24.635], [7.851, 4.94, 24.621], [2.599, 4.987, 22.665], [2.834, 6.857, 17.224], [4.377, 9.293, 21.002], [7.729, 4.618, 13.911], [7.846, 2.135, 24.677], [6.097, 5.612, 14.567], [7.846, 7.38, 24.679], [0.858, 2.87, 15.142], [6.098, 6.235, 24.251], [9.647, 9.677, 20.529], [4.347, 2.133, 24.679], [0.849, 8.826, 23.161], [9.274, 2.617, 20.191], [9.537, 2.31, 16.265], [2.6, 2.458, 22.864], [9.599, 7.712, 22.869], [7.849, 8.826, 23.16], [9.598, 10.239, 22.679], [2.252, 7.192, 15.475], [6.098, 7.712, 22.868], [2.598, 10.239, 22.676], [9.598, 6.233, 24.251], [9.597, 0.991, 24.26], [2.598, 6.234, 24.251], [0.921, 8.99, 21.153], [2.903, 5.238, 20.412], [0.849, 2.135, 24.676], [0.91, 9.807, 17.711], [6.098, 0.987, 24.258], [10.116, 8.432, 18.819], [6.076, 0.141, 17.492], [7.973, 3.89, 12.035], [0.589, 0.39, 19.528], [0.641, 3.047, 20.796], [1.022, 6.25, 20.28], [8.764, 3.93, 15.428], [9.598, 2.46, 22.865], [4.353, 10.191, 24.633], [2.389, 5.27, 14.466], [4.35, 4.938, 24.621], [7.518, 2.01, 17.006], [4.365, 4.094, 21.061], [4.463, 9.668, 16.807], [2.554, 10.112, 20.56], [9.6, 4.987, 22.663], [6.097, 2.459, 22.865], [7.847, 3.574, 23.146], [2.599, 7.713, 22.869], [9.012, 1.029, 14.778], [1.638, 2.376, 19.046], [2.599, 0.99, 24.259], [7.843, 8.86, 21.014], [0.849, 7.379, 24.68], [7.85, 3.63, 21.007], [0.876, 4.346, 13.944], [0.251, 6.694, 15.378], [4.908, 1.787, 16.84], [7.738, 9.85, 10.602], [4.047, 7.662, 14.636], [1.596, 3.714, 12.167], [6.104, 3.307, 16.785], [6.052, 1.001, 19.294], [2.45, 4.132, 18.867], [6.608, 9.027, 12.058], [10.016, 2.779, 18.273], [9.679, 0.049, 16.907], [1.739, 1.16, 17.305], [6.128, 3.97, 18.498], [5.859, 7.412, 15.137], [4.229, 6.577, 19.73], [5.094, 2.572, 12.92], [5.998, 8.978, 18.818], [6.386, 5.344, 20.309], [0.259, 7.547, 12.947], [10.317, 6.434, 18.861], [3.124, 0.655, 15.58]]}, "structure_after_r2SCAN": {"cell_angstrom": [10.5, 10.5, 30.0], "elements": "O Si Si O Si Si O O O O O O O O Si Si O Si O O Si O Si O O O O O O O O O Si Si Si Si O Si O O O O O O O O O Si Si Si O O Si O Si Si Si O O Si O Si O O O O O O O O Si O O O O Hf O Hf Hf O O Hf O O Hf O O O O O O O O O Hf O O O O Hf Hf O Hf Hf Hf O O Hf O Hf O O Hf Hf Hf O Hf O Hf Hf O Hf O O O O O O O O O O O O Hf O O Hf O O Hf Hf O O O Te O O Te O O Te O O O O O O O Te O Te O La O Te La", "tags": "00111101010010011110101010000111100000111001111110000100010111100000100121211221211121122222111212121221122221222221121211111112212111122221121211111111111111111111111", "positions_angstrom": [[3.792, 8.636, 7.706], [7.759, 6.128, 5.973], [9.85, 1.192, 9.533], [7.381, 9.598, 16.1], [0.095, 8.637, 8.965], [2.748, 10.237, 11.687], [2.529, 9.743, 5.777], [4.048, 5.237, 9.917], [0.84, 8.974, 7.58], [9.524, 7.427, 8.902], [9.82, 1.981, 8.109], [0.315, 0.647, 6.089], [0.872, 8.265, 10.33], [5.934, 2.507, 5.683], [5.158, 8.145, 8.448], [8.86, 9.932, 15.568], [8.496, 1.124, 10.439], [3.176, 1.155, 9.101], [8.856, 5.694, 19.529], [5.305, 6.587, 8.065], [0.246, 8.635, 11.812], [7.894, 6.068, 7.584], [4.954, 5.467, 11.26], [7.062, 10.428, 5.637], [6.589, 3.058, 9.792], [6.581, 5.103, 5.525], [7.075, 1.338, 7.835], [5.059, 8.904, 5.4], [7.426, 7.683, 5.564], [5.111, 8.466, 9.989], [4.06, 9.483, 12.271], [6.131, 0.484, 10.288], [7.502, 4.216, 10.565], [0.003, 4.905, 6.112], [1.467, 10.311, 6.862], [2.9, 5.617, 5.906], [6.392, 8.9, 7.705], [5.436, 4.038, 5.99], [4.652, 4.288, 12.322], [4.758, 6.927, 11.967], [0.481, 1.739, 10.535], [0.161, 3.307, 5.959], [8.515, 2.015, 5.786], [6.485, 5.478, 10.737], [1.442, 9.586, 12.356], [9.288, 9.348, 11.731], [2.833, 2.508, 9.961], [9.809, 7.209, 14.207], [6.124, 1.628, 9.12], [7.073, 1.446, 6.217], [10.377, 5.223, 7.711], [4.625, 1.343, 8.414], [3.629, 8.592, 6.07], [8.757, 4.83, 9.715], [6.535, 8.962, 6.066], [9.963, 1.967, 6.489], [4.356, 5.309, 8.33], [2.571, 1.269, 12.187], [9.2, 5.596, 5.391], [1.803, 2.369, 11.238], [2.965, 10.364, 10.087], [5.143, 8.459, 11.607], [9.931, 10.103, 9.175], [1.372, 5.433, 5.438], [4.016, 4.548, 5.319], [2.956, 5.472, 7.532], [5.168, 4.098, 7.606], [2.117, 0.875, 7.936], [8.577, 6.263, 13.833], [3.246, 7.139, 5.499], [9.157, 5.873, 8.564], [9.376, 8.674, 14.697], [4.52, 6.959, 24.669], [5.573, 6.642, 16.898], [1.022, 9.773, 24.624], [6.421, 9.698, 20.523], [3.153, 1.048, 20.012], [1.022, 3.153, 23.134], [4.522, 8.405, 23.147], [6.522, 2.762, 13.984], [6.274, 4.568, 22.652], [4.332, 7.631, 18.28], [1.769, 8.881, 15.941], [2.717, 8.82, 18.76], [4.521, 3.152, 23.136], [3.907, 2.258, 14.259], [8.613, 0.372, 20.369], [6.274, 9.818, 22.662], [1.021, 4.518, 24.609], [8.019, 9.772, 24.623], [8.024, 4.519, 24.609], [2.772, 4.567, 22.653], [2.853, 6.584, 17.265], [4.538, 8.917, 20.958], [7.761, 4.447, 13.932], [8.019, 1.715, 24.665], [6.1, 5.423, 14.521], [8.019, 6.959, 24.668], [0.87, 2.654, 15.154], [6.271, 5.814, 24.239], [9.791, 9.254, 20.539], [4.52, 1.713, 24.667], [1.022, 8.406, 23.149], [9.437, 2.164, 20.231], [9.566, 2.089, 16.299], [2.772, 2.038, 22.852], [9.772, 7.292, 22.857], [8.021, 8.406, 23.148], [9.77, 9.818, 22.667], [2.307, 6.935, 15.518], [6.271, 7.292, 22.856], [2.771, 9.819, 22.665], [9.771, 5.813, 24.239], [9.77, 0.571, 24.248], [2.771, 5.814, 24.239], [1.09, 8.609, 21.133], [3.072, 4.859, 20.424], [1.021, 1.715, 24.664], [1.007, 9.519, 17.724], [6.271, 0.567, 24.246], [10.28, 8.059, 18.776], [6.148, -0.163, 17.504], [8.037, 3.823, 12.012], [0.677, 0.049, 19.54], [0.807, 2.666, 20.803], [1.172, 5.884, 20.244], [8.794, 3.728, 15.432], [9.77, 2.039, 22.854], [4.525, 9.771, 24.621], [2.396, 5.009, 14.526], [4.522, 4.518, 24.609], [7.578, 1.794, 17.02], [4.535, 3.723, 21.039], [4.566, 9.35, 16.767], [2.715, 9.756, 20.572], [9.772, 4.567, 22.652], [6.27, 2.039, 22.853], [8.02, 3.154, 23.135], [2.772, 7.293, 22.857], [9.04, 0.838, 14.798], [1.784, 2.042, 19.06], [2.771, 0.569, 24.247], [7.992, 8.42, 20.992], [1.021, 6.959, 24.668], [8.03, 3.228, 20.98], [0.862, 4.148, 14.012], [0.29, 6.506, 15.272], [4.983, 1.495, 16.844], [7.734, 9.786, 10.562], [4.05, 7.412, 14.611], [1.543, 3.62, 12.19], [6.131, 3.037, 16.81], [6.184, 0.657, 19.303], [2.606, 3.785, 18.854], [6.63, 9.01, 12.024], [10.121, 2.437, 18.3], [9.792, -0.206, 16.887], [1.869, 0.849, 17.31], [6.126, 3.675, 18.505], [5.844, 7.19, 15.154], [4.374, 6.217, 19.729], [5.075, 2.465, 12.883], [6.12, 8.647, 18.78], [6.576, 4.984, 20.343], [0.188, 7.377, 12.807], [10.497, 6.06, 18.818], [3.218, 0.372, 15.581]]}, "run_times": ["melt and quench of 2 cells with the learned potential PET-MAD, 64 runs (167 atoms): 2,096 to 5,328 s each on 4 vCPUs (AMD EPYC, Intel Xeon).", "r²SCAN relaxation, 128 runs (167 atoms): 142 to 1,165 s each on 16 vCPUs (AMD EPYC, Intel Xeon).", "HSE06 single point, 4 runs (167 atoms): 651 to 1,505 s each on 16 vCPUs (AMD EPYC, Intel Xeon)."]}